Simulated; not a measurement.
{"formula": "ErCrB4", "space_group": "Pbam", "property": "Bader charges", "method": {"name": "r²SCAN, with Bader's analysis of the density", "program": "our DFT code", "known_error": "In our tests on ten compounds of lanthanides with 4f in the core, our DFT code's charge on the lanthanide was 0.03 to 0.08 e higher than VASP's, and no other element's differed by more."}, "notes": ["Sites are numbered by element in the order of the structure's list, and are given only where an element's atoms differ by 0.05 e or more.", "A Bader charge is not an oxidation state: in a salt it's usually smaller, and in an alloy it also counts how the atoms share the space.", "Our own script averages the atoms' charges, and gives any maximum of the density on a bond between two like atoms of a non-metal or metalloid to those atoms.", "Electrons between the atoms, as in an electride, count as an atom's unless the density has a maximum there.", "The remaining notes are on the crystal's structure and ground state.", "Er is calculated as trivalent, with its 4f electrons held in the core, so their moment and levels are left out. Its PAW file is pslibrary's, regenerated with an added f projector that was set by agreement with VASP.", "r²SCAN can give a metal moments that are too large, or that the real one lacks, and can choose the wrong order."], "values": {"mean_charges_e": {"Er": 1.69, "Cr": 0.89, "B": -0.65}, "charges_of_unlike_sites_e": {"B1": -0.63, "B2": -0.69, "B3": -0.6, "B4": -0.65}, "mean_basin_volumes_Å3": {"Er": 12.8, "Cr": 9.3, "B": 8.9}}, "structure": {"cell": {"a": 5.907, "b": 11.42, "c": 3.426}, "sites": [["Er", "4g", 0.1244, 0.1511, 0], ["Cr", "4g", 0.1267, 0.4171, 0], ["B", "4h", 0.0249, 0.6917, 0.5], ["B", "4h", 0.1136, 0.5469, 0.5], ["B", "4h", 0.1367, 0.9679, 0.5], ["B", "4h", 0.2166, 0.8151, 0.5]], "relaxed_in": "r²SCAN", "starting_structure": "a calculated one from the Materials Project"}, "ground_state": {"method": "r²SCAN", "program": "our DFT code", "energy_above_hull_meV_per_atom": 0, "magnetic_order_without_4f_moments": "antiferromagnetic"}, "run_times": {"this_property": ["Our DFT code, r²SCAN single point with Bader charges (24 atoms, 360 k-points, spin-polarised): 93 s on 16 vCPUs (AMD EPYC)."]}}